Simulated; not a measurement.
{"formula": "Ba4SrMn2O9", "space_group": "P321", "property": "band gap", "method": {"name": "HSE06, without phonons or spin–orbit coupling", "program": "dft", "known_error": "In our tests on 44 magnetic insulators of 3d metals, HSE06 missed the measured gap, mostly an edge of absorption, by 0.7 eV on average, and was usually too wide."}, "notes": ["Excitations within a partly filled d shell can absorb light far below this gap.", "The remaining notes are on the crystal's structure and ground state.", "r²SCAN+U can choose the wrong magnetic order, or give one to a crystal that really has none."], "values": {"band_gap_eV": 4.0, "gap_type": "direct", "valence_top_at": "Γ", "conduction_bottom_at": "Γ", "least_direct_gap_eV": 4.0, "sizes_of_the_largest_moments_within_atomic_spheres_μB": {"Mn": 2.65}}, "structure": {"cell": {"a": 10.116, "c": 8.438}, "sites": [["Ba", "3e", 0.3612, 0, 0], ["Ba", "3f", 0.3257, 0, 0.5], ["Ba", "6g", 0.0305, 0.6919, 0.7386], ["Sr", "1a", 0, 0, 0], ["Sr", "2d", "1/3", "2/3", 0.2474], ["Mn", "2c", 0, 0, 0.3472], ["Mn", "2d", "1/3", "2/3", 0.591], ["Mn", "2d", "1/3", "2/3", 0.9], ["O", "3f", 0.8567, 0, 0.5], ["O", "6g", 0.007, 0.1628, 0.2221], ["O", "6g", 0.1801, 0.5261, 0.7467], ["O", "6g", 0.1835, 0.6807, 0.0254], ["O", "6g", 0.1833, 0.6769, 0.4681]], "relaxed_in": "r²SCAN+U (U = 1.7 eV on Mn)", "starting_structure": "a guess, made by putting other elements into another crystal's structure, and relaxing or resizing it with learned potentials"}, "ground_state": {"method": "r²SCAN+U", "program": "dft", "energy_above_hull_meV_per_atom": 0, "band_gap_eV": 2.87, "magnetic_order": "antiferromagnetic"}, "run_times": {"this_property": ["HSE06 single point with band energies (48 atoms, 12 k-points, bands at 2 k-points, spin-polarised): 2.2 min on 32 vCPUs (AMD EPYC)."]}}